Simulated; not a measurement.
{"formula": "FePt4Ag", "space_group": "P4/mmm", "property": "optical response and colour of a metal", "method": {"name": "r²SCAN", "program": "dft", "known_error": "In our tests on 21 metals, its reflectance near 633 nm missed the measured one by 4 percentage points in the median, but by 19 to 28 in copper, TiN and AuAl₂, and in an earlier test by 38 in VN."}, "notes": ["The spectrum is that of independent particles, without local fields or spin–orbit coupling. The free electrons' damping isn't calculated, but taken as 0.1 eV. The transitions between bands are smeared by 0.1 eV, and their lifetimes, which would smooth peaks and dips, are left out.", "A reflectance is a flat surface's at normal incidence, and the colour is that of its mirror reflection in daylight. They and ε are means over polarisations. The film is free-standing and has that mean ε, and the sunlight is AM1.5G. The sphere is far smaller than the wavelength, and a value for a range is a mean over photon energy.", "These are the figures of the magnetic order that is given, and can change much with that order. The plasma energy and colour can be far off if the moments are false.", "The lowest plasmon is taken as the first energy at which ε₁ rises through zero with an ε₂ under 2, or under 5 if that zero is sharp.", "The remaining notes are on the crystal's structure and ground state.", "r²SCAN puts the magnetic metals Cr, Fe and Co too low in energy beside many of their compounds, so one that has been made can seem unstable, most of all where that element is among its competing phases.", "r²SCAN can give a metal moments that are too large, or that the real one lacks, and can choose the wrong order."], "caution": "The crystal's structure or ground state is in some doubt; see the notes after the results.", "structure": {"cell": {"a": 2.75, "c": 11.993}, "sites": [["Fe", "1a", 0, 0, 0], ["Pt", "2g", 0, 0, 0.3225], ["Pt", "2h", 0.5, 0.5, 0.1508], ["Ag", "1d", 0.5, 0.5, 0.5]], "relaxed_in": "r²SCAN", "starting_structure": "a calculated one from the Alexandria database"}, "values": {"unscreened_plasma_energy_of_free_electrons_eV": 6.88, "least_unscreened_plasma_energy_over_polarisations_eV": 4.25, "polarisation_of_plasmon_and_onset": "across c", "lowest_plasmon_eV": null, "interband_onset_eV": null, "reflectance_percent": {"450 nm": 65, "550 nm": 69, "633 nm": 70, "650 nm": 70}, "permittivity_at_633_nm": {"ε1": -14, "ε2": 24}, "interband_ε2": {"0.5 eV": 54, "0.75 eV": 41, "1 eV": 39, "1.25 eV": 36, "1.5 eV": 33, "2 eV": 23, "3 eV": 11, "5 eV": 5.5}, "plasmonic_quality_−ε1/ε2_at_633_nm": 0.58, "colour_CIELAB": {"L*": 86, "a*": 0, "b*": 3, "C*": 3}, "sunlight_absorbed_by_an_opaque_piece_percent": 28, "daylight_through_a_10_nm_film_percent": 18, "width_of_hyperbolic_range_eV": 0.0, "absorption_of_a_small_sphere_in_water_um2_per_um3": {"400 to 700 nm": 14, "700 to 1350 nm": 3.1}, "mean_interband_ε2_from_800_to_2500_nm": 40}, "ground_state": {"method": "r²SCAN", "program": "dft", "energy_above_hull_meV_per_atom": 76, "magnetic_order": "ferromagnetic", "kind_of_order_is_decided_in_this_method": false}, "notes_on_the_results": {"notes": ["The free electrons' plasma energy is 6.88 eV (7.9 across c and 4.3 along c). The plasmon is given for light polarised across c, where the crystal conducts best. That polarisation's ε₁ first rises through zero at 6.78 eV, but with an ε₂ of 4.3 that is too damped to count as a plasmon. With such a loss a zero counts only if its width is under a fifth of its energy, and this one's width is more than that energy. That polarisation has no plasmon up to 24 eV.", "For light polarised across c, the ε₂ of the transitions between bands is already over 1 at 0.3 eV, the lowest energy that is looked at, so no onset is given.", "At 633 nm, depending on the polarisation, it reflects 70% across c and 68% along c, a contrast of 2 points.", "The absorption of a small sphere of it in water has no strong, clear peak between 0.5 and 5 eV, but rises to 91 μm² per μm³ by 5 eV. The sphere's plasmon needs ε₁ near −3.5 and a small ε₂.", "From 7.09 eV to 7.48 eV, ε₁ is negative for one polarisation and positive for another, and that is the widest of several such stretches. But to count as hyperbolic it has to be larger in size than ε₂ in both, and no such range is 0.05 eV wide. Within that stretch it comes nearest at 7.33 eV, where ε is −0.20 + 4.1i across c and 0.18 + 3.9i along c.", "The remaining notes are on the crystal's structure and ground state.", "The magnetic order is undecided, since the lowest states are too close to rank with confidence."]}, "run_times": {"this_property": ["r²SCAN single point with independent-particle optics (6 atoms, 1,296 k-points, 324-point k-mesh for the optics, 113 bands, k·p interpolation between the k-points, spin-polarised): 2.3 min on 4 vCPUs (AMD EPYC)."]}}